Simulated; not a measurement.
{"formula": "Cd3ZnTe4", "space_group": "P-43m", "property": "point defect", "of": {"defect": "interstitial Te"}, "method": {"name": "HSE06 supercell at one k-point, with the atoms relaxed from where r²SCAN+rVV10 left them after a search in PBEsol, and corrected for its size, with r²SCAN+rVV10's changes of energy in a larger supercell of 96 atoms", "program": "VASP 6.6.1, with our DFT code for the band gap and the permittivities, and pydefect 0.10.1 for the correction", "known_error": "This sort of defect wasn't checked systematically, but donors' levels deeper than 0.1 eV were 0.3 eV from measured ones on average, and anion vacancies' 0.5 eV; those tests had no larger supercell and no relaxation in the hybrid."}, "notes": ["Charges from +4 to −2 were calculated, in a supercell of 48 atoms whose images lie 11.1 Å apart. There, at one mean-value k-point, away from Γ, VASP relaxed 40 defect structures with PBEsol, and then, with r²SCAN+rVV10, the best at each charge that the defect held. A relaxation stops, often at its first step in the second functional, once it is predicted to gain under 4 meV more in the first or 8 meV in the second, and that gain is counted. One that runs out of steps may have up to 50 meV left. The size correction (after Kumagai and Oba) uses a static permittivity of 10.5.", "Each charge's spin was chosen at a k-point that splits degenerate levels, and in PBEsol unless another came close there, so a higher one may be the true one. Only its likeliest places were calculated, so a lower one may have been missed. Only the nearest neighbours are listed, so longer bonds may be left out.", "The remaining notes are on the crystal's structure and ground state.", "The gap in r²SCAN+rVV10 is typically 20 to 30% too narrow, by our tests.", "With spin–orbit coupling a gap in r²SCAN+rVV10 is usually too narrow, so it needn't be nearer the real one than the gap without."], "structure": {"cell": {"a": 6.406}, "sites": [["Cd", "3c", 0, 0.5, 0.5], ["Zn", "1a", 0, 0, 0], ["Te", "4e", 0.2393, 0.2393, 0.2393]], "relaxed_in": "r²SCAN+rVV10", "starting_structure": "an ordered model of a disordered alloy, made by putting other elements into a structure from the Materials Project or the Crystallography Open Database and relaxing it with the learned potential PET-OMat"}, "values": {"host_band_gap_eV": 1.71, "stable_charges": [1, 0], "transition_levels": [{"charges": "+1/0", "above_valence_band_eV": 0.35, "below_conduction_band_eV": 1.36}], "capture_of_a_carrier": {"charge_before": 1, "captures": "electron", "zero_phonon_line_eV": 1.36, "relaxation_energy_eV": 0.18, "mean_phonon_energy_meV": 17, "huang_rhys_factor": 10.5, "classical_barrier_to_nonradiative_capture_eV": 1.91, "emission_peak_if_radiative_eV": 1.18, "emission_width_at_300_K_eV": 0.23}}, "ground_state": {"method": "r²SCAN+rVV10", "program": "our DFT code", "energy_above_hull_meV_per_atom": 8, "magnetic_order": "none"}, "notes_on_the_results": {"notes": ["VASP then relaxed the perfect cell and eight of the defect's structures in HSE06, on the same lattice but without dispersion forces. The perfect cell's atoms moved by up to 0.01 Å, which gained 0.01 eV, and the defect's structures were given the same moves beforehand. The valence-band top is the perfect cell's highest level, moved by r²SCAN's step from its k-point to the true top, and the gap of 1.7 eV is HSE06's by our DFT code. These values leave out spin–orbit coupling, which narrows the ground state's gap by 0.26 eV.", "With r²SCAN+rVV10, VASP also relaxed the states that are stable or nearly so in a larger supercell, of 96 atoms whose images lie 15.7 Å apart, and corrected them likewise. That changed their energies by 0.00 eV at +2, +0.02 eV at +1, +0.04 eV at 0 and −0.02 eV at −2. HSE06 wasn't run in that cell, and its energies at those charges are given the same changes.", "As the Fermi level rises through the gap, the defect's charge goes from +1 to 0. (+1/0) lies 0.35 eV above the valence-band top and 1.36 eV below the conduction-band bottom. No negative state was found to be stable in the gap.", "Counting from the valence-band top, the study from r²SCAN+rVV10's energies, in the same gap, has (+1/0) at 0.34 eV.", "At a charge of 0, it has 3 Cd at 2.78 to 2.95 Å and 1 Te at 2.78 Å, and one Te atom has moved 1.5 Å away from it. At a charge of +1, with one unpaired electron and 74% of the atoms' spin on two Te, it has 1 Te at 2.71 Å and 3 Cd at 2.84 to 3.03 Å, and one Te atom has moved 1.5 Å away from it.", "At a charge of +2 it can rearrange, but the best such structure that was found misses being stable by 0.06 eV where it comes nearest: it has 3 Te at 2.88 Å and 3 Cd at 3.04 Å.", "The defect's own relaxation in HSE06 gained 0.05 eV at +4, 0.04 eV at +3, 0.03 eV at +2, 0.02 eV at +1, 0.02 eV at 0, 0.01 eV at −1 and 0.02 eV at −2.", "At a charge of +1 the defect can capture an electron from the conduction-band bottom, which frees 1.36 eV. The atoms then move, by 3.4 amu^½ Å in mass-weighted distance, and give 0.18 eV to phonons, so the emission peaks at 1.18 eV. Of that relaxation, 0.06 eV is the correction for the cell's size, mostly for the ions' polarisation beyond it. The motion and its forces are only those within the cell. By the forces that set off that motion, the phonons' mean energy is 17 meV, and so the Huang–Rhys factor is 11. That makes the band 0.13 eV wide at half its height in the cold, and 0.23 eV at 300 K. The two states' parabolas cross 1.9 eV up, which is the classical barrier to capture without light. Any error in HSE06's gap passes into these energies. Stiff modes rule the phonons' mean energy, so the Huang–Rhys factor is a lower bound. In our one test, HSE06 put the emission of C in GaN 0.6 eV too low."]}, "run_times": {"this_property": ["Our DFT code, r²SCAN single point, 2 runs (8 atoms): 6 s (32 k-points) and 8 s (128 k-points) on 4 vCPUs (AMD EPYC).", "Our DFT code, r²SCAN single point with band energies, 3 runs (8 atoms): from 8 s (32 k-points, bands at 19 k-points) to 10 s (5×5×5 k-mesh, bands at 4 k-points) on 4 vCPUs (AMD EPYC), summing to 26 s.", "Our DFT code, HSE06 single point with band energies (8 atoms, 54 k-points, bands at 1 k-point): 37 s on 16 vCPUs (AMD EPYC).", "Our DFT code, r²SCAN DFPT Γ-point phonons, permittivity and Born charges with their ground state (8 atoms, 5×5×5 k-mesh, 7×7×7 k-mesh for the density and further k-points of its own for the field's response): 77 s on 16 vCPUs (AMD EPYC).", "pydefect, finite-size charge corrections, 59 runs: 2 to 4 s each on 4 vCPUs, summing to 2.1 min.", "Its runs, timed or not, include those on the perfect crystal, and the semilocal search for the defect's structures."]}}